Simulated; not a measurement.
{"formula": "ZnGa2S4", "space_group": "I-4", "property": "relaxed structure and ground state", "method": {"name": "SCAN", "program": "VASP 6.6.1", "in_general": "The crystal is relaxed with density functional theory in VASP, a plane-wave PAW code, using SCAN, a meta-GGA functional, with spin. DFT starts from a learned potential's guess (PET-MAD or PET-OMat) where that lies near the starting structure, and from the starting structure too where the guess goes far. A few collinear magnetic orders are tried wherever a moment survives, and the relaxation keeps the starting symmetry unless such an order lowers it. All this is at 0 K, for perfectly ordered crystals, without zero-point energy, spin–orbit coupling, a Hubbard U or long-range dispersion forces. VASP gives the energies, forces and stresses, and our own optimiser moves the atoms and the cell, with the stress corrected for the finite cutoff."}, "values": {"volume_Å3_per_atom": 20.8, "density_g_per_cm3": 3.8, "formation_energy_eV_per_atom": -0.853, "band_gap_eV": 2.89, "least_direct_gap_eV": 2.89, "magnetic_order": "none"}, "structure": {"cell": {"a": 5.299, "c": 10.372}, "sites": [["Zn", "2a", 0, 0, 0], ["Ga", "2b", 0, 0, 0.5], ["Ga", "2c", 0, 0.5, 0.25], ["S", "8g", 0.2408, 0.2514, 0.6302]], "relaxed_in": "SCAN", "starting_structure": "a calculated one from the Materials Project", "before_relaxation": {"space_group": "I-4", "cell": {"a": 5.309, "c": 10.415}, "sites": [["Zn", "2a", 0, 0, 0], ["Ga", "2b", 0, 0, 0.5], ["Ga", "2c", 0, 0.5, 0.25], ["S", "8g", 0.2409, 0.2506, 0.6301]]}}, "notes_on_the_results": {"notes": ["Relaxed ZnGa₂S₄: space group I-4, 7 atoms in the primitive cell, 20.80 Å³ per atom, 3.80 g/cm³", "Neighbours: Zn has 4 S at 2.33 Å [ZnS₄ tetrahedron]. Ga1 has 4 S at 2.29 Å [GaS₄ tetrahedron]. Ga2 has 4 S at 2.28 Å [GaS₄ tetrahedron, angles 107 to 114°]. S has 2 Ga at 2.28 and 2.29 Å and 1 Zn at 2.33 Å. The shortest Zn–Ga distance is 3.71 Å and Ga–Ga 3.71 Å.", "Formation energy: −0.853 eV per atom, from hcp Zn (space group P6_3/mmc), α-Ga (space group Cmce) and orthorhombic S₈ (space group Fddd).", "Magnetism: no moments survive from a start with parallel spins.", "Band gap (SCAN): 2.89 eV, direct, at Γ."]}, "run_times": {"this_calculation": ["VASP, SCAN single point, 2 runs (7 atoms): 6.6 min (128 k-points) and 11 min (32 k-points, spin-polarised, light settings) on 4 vCPUs (AMD EPYC).", "The learned potential PET-OMat, finite-difference Hessian to precondition DFT's relaxation (7 atoms): 8 s on 4 vCPUs (AMD EPYC).", "VASP, SCAN relaxation (7 atoms, 32 k-points, 3 steps): 4.0 min on 16 vCPUs (AMD EPYC).", "VASP, SCAN single point with band energies (7 atoms, 75 k-points, bands at 123 k-points): 9.3 min on 16 vCPUs (Intel Xeon).", "Together these used 4.8 vCPU-hours."]}}